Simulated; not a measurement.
{"formula": "LaZn2", "space_group": "Fd-3m", "property": "plasma frequency and Fermi velocity", "method": {"name": "r²SCAN", "program": "The DFT code and BoltzTraP2 26.3.1", "known_error": "In our tests on 28 metals, its plasma frequencies missed the measured ones by 13% in the median and were mostly too high, most of all in the magnets Fe and FeSn, at 1.7 and 2.6 times the measured."}, "notes": ["BoltzTraP2 interpolated the bands from 72 irreducible k-points. The sums over the Fermi surface are at 300 K, without spin–orbit coupling. The plasma frequency is Drude's, unscreened. All electrons are taken to have one mean free path λ, which isn't calculated. Correlations that make electrons heavier are left out."], "caution": "The crystal's structure or ground state is in some doubt; see the notes after the results.", "values": {"plasma_frequency_eV": 4.45, "rms_fermi_velocity_1e5_m_per_s": 6.19, "resistivity_times_mean_free_path_1e-16_ohm_m2": 15.8}, "structure": {"origin_choice": 2, "cell": {"a": 7.941}, "sites": [["La", "8a", 0.125, 0.125, 0.125], ["Zn", "16d", 0.5, 0.5, 0.5]], "relaxed_in": "r²SCAN", "starting_structure": "a calculated one from the Alexandria database"}, "ground_state": {"method": "r²SCAN", "program": "dft", "energy_above_hull_meV_per_atom": 46, "magnetic_order": "none"}, "notes_on_the_results": {"notes": ["On their own k-mesh, these sums have 0.41 states per eV and atom at the Fermi level.", "The remaining notes are on the crystal's structure and ground state.", "The crystal lies 46 meV per atom above another structure of this formula, one from the Materials Project in space group Imma."]}, "run_times": {"this_property": ["r²SCAN single point with band energies, 2 runs (6 atoms, 7×7×7 k-mesh): 9 s (bands at 72 k-points) and 10 s (bands at 35 k-points) on 4 vCPUs (Intel Xeon).", "r²SCAN single point with band energies (6 atoms, 7×7×7 k-mesh, bands at 320 k-points): 9 s on 16 vCPUs (Intel Xeon).", "BoltzTraP2, band interpolation and Boltzmann transport, 2 runs (6 atoms, 5 bands): 12 s (35 irreducible k-points) and 13 s (72 irreducible k-points) on 4 vCPUs (Intel Xeon).", "Together these used 5.3 vCPU-minutes."]}}